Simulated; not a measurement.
{"formula": "NiMn4O8", "space_group": "C2/m", "property": "effective masses", "method": {"name": "r²SCAN+U without spin–orbit coupling or phonons, as the bare bands' conductivity masses, averaged over each edge's carriers at 300 K", "program": "The DFT code and BoltzTraP2 26.3.1", "known_error": "We have no test on magnets, whose masses depend strongly on the functional and the U."}, "notes": ["A carrier's mass is the harmonic mean over directions.", "The distance to the next band is the least at one k-point, among the states within 0.1 eV of the edge.", "A density-of-states mass is that of one band with both spins which would hold as many carriers.", "The moments are held in their order, which a real crystal may have lost at 300 K. Another order, even of nearly the same energy, can halve or double a heavy mass.", "These masses can depend strongly on the U, and with the same U two codes differed by a quarter in one of our tests. Real carriers in such a crystal may hop as small polarons, which are left out.", "Coordinates of k are in the reciprocal axes of the conventional cell.", "The remaining notes are on the crystal's structure and ground state.", "In our tests on oxides, the gap in r²SCAN with a U missed measured ones by 0.5 eV on average, and was about as often too wide as too narrow.", "r²SCAN+U can choose the wrong magnetic order, or give one to a crystal that really has none."], "caution": "Some of these results are doubtful; see the notes after them.", "structure": {"cell": {"a": 9.719, "b": 5.674, "c": 6.759, "beta": 128.57}, "sites": [["Ni", "2a", 0, 0, 0], ["Mn", "4h", 0, 0.2521, 0.5], ["Mn", "4i", 0.2714, 0, 0.0047], ["O", "4i", 0.0196, 0, 0.7073], ["O", "4i", 0.4997, 0, 0.6912], ["O", "8j", 0.2074, 0.2308, 0.1422]], "relaxed_in": "r²SCAN+U (U = 2.4 eV on Ni and 1.7 eV on Mn)", "starting_structure": "a calculated one from the Alexandria database"}, "values": {"electron_mass_mₑ": 2.1, "electron_masses_by_direction_mₑ": {"at 2° from the normal to the ab plane": 1.6, "along b": 2.3, "at 2° from a": 3.1}, "electron_density_of_states_mass_mₑ": 2.7, "effective_density_of_conduction_states_at_300_K_per_cm3": 1.1e+20, "conduction_bottom_at": "zone-boundary point k = (1, 0, 0)", "distance_to_the_next_conduction_band_of_its_spin_eV": 0.08, "distance_to_the_conduction_bottom_of_the_other_spin_eV": 0.76, "hole_mass_mₑ": 2.2, "hole_masses_by_direction_mₑ": {"at 22° from the normal to the ab plane": 1.1, "along [10−1]": 4.3, "along b": 5.4}, "hole_density_of_states_mass_mₑ": 2.4, "effective_density_of_valence_states_at_300_K_per_cm3": 9.2e+19, "valence_top_at": "zone-boundary point k = (1, 0, −0.5)", "distance_to_the_next_valence_band_of_its_spin_eV": 0.03, "distance_to_the_valence_top_of_the_other_spin_eV": 0.67}, "ground_state": {"method": "r²SCAN+U", "program": "dft", "energy_above_hull_meV_per_atom": 61, "magnetic_order": "ferrimagnetic"}, "notes_on_the_results": {"notes": ["The gap of these bands, 1.48 eV, is well under HSE06's, 2.73, but HSE06 can overstate the gaps of such compounds, so either may be the nearer.", "The remaining notes are on the crystal's structure and ground state.", "Learned potentials relaxed some other structures of this formula and put them higher, and DFT didn't calculate them, so one may still be lower."]}, "run_times": {"this_property": ["r²SCAN+U single point with band energies, 6 runs (13 atoms, 294 k-points, spin-polarised): from 16 s (bands at 1 k-point) to 31 s (bands at 320 k-points) on 16 vCPUs (AMD EPYC), summing to 2.5 min.", "BoltzTraP2, band interpolation and Boltzmann transport (13 atoms, 6 bands, 625 irreducible k-points): 10 s on 4 vCPUs (Intel Xeon).", "Together these used 40 vCPU-minutes."]}}